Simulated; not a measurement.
{"fragment": "CH3", "formula": "CH3", "covered_by": "N(CH3)2*, 5 in the cell, or 3.6 a nm²", "face": "Al₃Ti(110)", "about": "Part of a network of reactions for the thermal atomic layer deposition of Al3Ti on itself. The slab was cut from the crystal at rev-vdW-DF2's lattice (a = 3.833, c = 8.610 Å), and is 8.1 Å thick, with its lowest 57% of atoms held and Al outermost. In rev-vdW-DF2 it had the lowest surface energy of 23 endings of 9 low-index faces that aren't polar, each in its smallest cell, at chemical potentials midway between those of the film's equilibria with its two neighbouring solids. In rev-vdW-DF2's tests of this slab with Cl, CO and an adatom, a finer k-mesh than the energies' moved an energy of adsorption by up to 0.03 eV (1.9%), a wider cell (where the site was the same) by 0.007 eV (0.5%), and more held layers by 0.07 eV (4.5%), where the percentages are of those energies' mean size.", "method": "Plane-wave PAW DFT in our DFT code. rev-vdW-DF2 made the structures and vibrations, from starts that learned potentials proposed, and r²SCAN+rVV10, optB88-vdW and RPBE are single points on those structures. optB88-vdW is close kin to rev-vdW-DF2, so their agreement shows little. RPBE has no dispersion, so it binds large fragments too weakly, to the slab and to each other. A star marks what is adsorbed. Energies are electronic, with no zero-point energy unless they say so. PET-MAD ran with D3 dispersion. The slab is Al66Ti18, with its lowest 48 atoms held, in a cell of 1.40 nm² by 25 Å, with a dipole correction. Its k-mesh is 2×2 shifted for structures and 3×3 shifted for energies, which are extrapolated from a Gaussian smearing of 0.2 eV. Each energy had a search for lower electronic states. rev-vdW-DF2's also tested for a magnet, and the other methods have spin only where it found one. In a bond or a structure the slab's atoms are marked (s) and the layer's (l), and z is from the slab's highest atom under the layer alone. Atoms count as bonded within 1.22 times the sum of their covalent radii plus 0.1 Å, and hollows of different stacking aren't told apart. Wavenumbers are with the slab held still, so by the reduced mass the stretch of a bond to one of its atoms is too low, by up to about half where that atom is much the lighter. The layer is held still too, so the stretch of a heavy atom's bond to one of its light atoms can be several times too low. The layer's copies are spectators, and whatever the equation names is added to them. Every structure has that same count, which stay whole on the slab but are arranged anew, and its energy is taken against the layer alone, as its own search arranged it, which needn't be the lowest way. What is added can squeeze the spectators into the rest of a small cell, which can cost more than on a wide face at this coverage. Only a metal atom that is added, bare or in a complex, may bond to spectators, and not if one of its ligands is their like. Any other bond to one counts as another species, and so as another step. Whether such a layer would form, or last at a process's temperature, isn't tested here.", "the_layer_alone_in_rev-vdW-DF2": {"copies_by_their_bonds": {"N to 2 Al": 5}}, "known_errors": ["Against 9 binding energies of H, O and small molecules on Ru, Rh and Ir, derived from measurements, the mean absolute error was 0.33 eV (29% of the mean size) in rev-vdW-DF2, 0.49 (43%) in r²SCAN+rVV10, 0.33 (29%) in optB88-vdW and 0.29 (25%) in RPBE. In rev-vdW-DF2, all of them were too strong. RPBE's error is mostly that of NH₃ and two alkanes, which it binds too weakly or not at all. In rev-vdW-DF2, 7 differences between them of over 0.2 eV (0.61 on average) were 25% off, and 100% had the right sign. So rev-vdW-DF2 missed our pass mark (0.2 eV and 25%, with differences under 50% off and 85% right in sign). Trends between faces are barely tested. No measured case had a halogen, a precursor or a large ligand, or was on Mo or a compound.", "That check is of clean faces. Among spectators only two values were checked, water's binding among O on Ru and CO's barrier to burning among O on Rh (with 0.44 of a layer, against the measured 0.5), and the mean absolute error was 0.18 eV (20% of the mean size) in rev-vdW-DF2, 0.33 (37%) in r²SCAN+rVV10, 0.18 (21%) in optB88-vdW and 0.27 (30%) in RPBE. These are too few for a pass.", "A lower arrangement may exist. A fragment that is no step's reactant has seldom had such a start.", "Of 161 random states and tops on covered faces, a search twice as long from another seed found one lower by over 0.1 eV for 29 (18%), by 1.12 eV at most, and only a higher one for 25. It found one for 1 of the 2 that had none.", "In 14 random cases with no spin in the narrower cells, VASP's r²SCAN+rVV10 gave the saddles' heights over their two ends within 0.008 eV of this program's on average (1.0% of their mean size), and 0.04 eV at worst."], "search": "The learned potential PET-MAD relaxed 68 starts, and then 32 changes to the lowest. Some were set aside, as a spectator broke up (5 starts). Another learned potential relaxed the lowest again. DFT relaxed 3 of the proposed structures.", "reaction": "CH3(g) → CH3*", "its_energy_eV": {"covered": {"rev-vdW-DF2": -2.01, "r²SCAN+rVV10": -1.87, "optB88-vdW": -2.05, "RPBE": -1.46, "range": "0.59 eV, 32% of their mean size (0.18 eV without RPBE)", "signs": "agree"}, "clean": {"rev-vdW-DF2": -1.94, "r²SCAN+rVV10": -1.76, "optB88-vdW": -1.95, "RPBE": -1.61}}, "rise_from_the_clean_face_eV": {"rev-vdW-DF2": -0.07, "r²SCAN+rVV10": -0.11, "optB88-vdW": -0.1, "RPBE": 0.15, "range": "0.26 eV, 242% of their mean size (0.04 eV without RPBE)", "signs": "differ, but only by RPBE's"}, "in_rev-vdW-DF2": {"bonded": "C to 1 Al", "bonded_on_the_clean_face": "C to 1 Al", "bonds_to_the_slab_Å": {"C1–Al(s)": [2.04]}, "own_bonds_Å": {"C1–H2": 1.1, "C1–H3": 1.1, "C1–H4": 1.1}, "bader_charge_e": -0.74, "bader_charges_e": {"C1": -0.65, "H2": -0.02, "H3": -0.04, "H4": -0.03}, "work_function_eV": {"the_layer_alone": 3.06, "with_it": 3.18}, "to_the_nearest_spectators_Å": ["C1–H(l) 2.69", "C1–H(l) 2.73", "H3–H(l) 2.74"], "structure_Å": "C1 0.00 0.00 2.21; H2 -0.55 -0.89 2.55; H3 0.94 0.07 2.79; H4 -0.61 0.88 2.47; Al(s) 0.23 -0.05 0.19; H(l) 1.57 -2.13 1.71; H(l) 1.55 2.17 1.62; H(l) 3.44 1.18 2.98"}, "run_times": ["a search for a fragment's layers with the learned potential PET-MAD (174 atoms): 5,195 s on 16 vCPUs (AMD EPYC).", "anneals by molecular dynamics, and relaxations with a learned potential, and not DFT (129 atoms): 114 s on one shared H100.", "relaxations with a learned potential, and not DFT, 2 runs (129 to 133 atoms): 2 s each on one shared H100.", "rev-vdW-DF2 relaxation of a slab in our DFT code, 8 runs (129 to 133 atoms): 56 to 186 s each on 16 vCPUs (AMD EPYC, Intel Xeon).", "rev-vdW-DF2 single point on a slab in our DFT code, with a search for lower electronic states, 3 runs (129 to 133 atoms): 26 to 311 s each on 16 vCPUs (AMD EPYC).", "a search for a fragment's poses with the learned potential PET-MAD (88 atoms): 124 s on 16 vCPUs (AMD EPYC).", "a search for a fragment's poses among spectators with the learned potential PET-MAD (133 atoms): 348 s on 16 vCPUs (AMD EPYC).", "r²SCAN+rVV10 single point on a slab in our DFT code, with a search for lower electronic states, 2 runs (129 to 133 atoms): 142 to 182 s each on 16 vCPUs (AMD EPYC).", "optB88-vdW single point on a slab in our DFT code, with a search for lower electronic states, 2 runs (129 to 133 atoms): 62 to 73 s each on 16 vCPUs (AMD EPYC, Intel Xeon).", "RPBE single point on a slab in our DFT code, with a search for lower electronic states, 2 runs (129 to 133 atoms): 28 to 43 s each on 16 vCPUs (AMD EPYC).", "rev-vdW-DF2 force constants of an adsorbate by finite differences in our DFT code (133 atoms): 301 s on 16 vCPUs (AMD EPYC)."]}